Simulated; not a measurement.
{"formula": "CoPdO2", "space_group": "R-3m", "property": "the elastic constants, and the bulk, shear and Young's moduli, in HSE06", "method": {"name": "small strains in HSE06, starting from the crystal as relaxed in HSE06", "program": "dft", "run_in": "HSE06", "as_run": ["The DFT code strained the relaxed crystal in HSE06. Its stresses are corrected for a coarse k-mesh by runs of r²SCAN. r²SCAN has next to no gap there, so that correction is rough."], "by_quantity": ["bulk modulus: HSE06, Hill's mean"], "in_general": "The crystal is relaxed in HSE06, with D3 dispersion if its ground state is in HSE06+D3 or has layers, chains or molecules, and strained slightly along each independent direction, in its magnetic order. Each cell's atoms are relaxed on a coarse k-mesh, and r²SCAN's change of stress on a fine one corrects for that, except in magnetic, correlated or nearly gapless insulators. The moduli are Hill's means at 0 K. The DFT code relaxes the crystal and each strained cell's atoms, and gives the stresses. Our own scripts combine them and fit the constants.", "caveats": ["Those differ slightly, which adds to the error of any difference between the runs, and can by itself fail a check."]}, "caution": "Some of these results are doubtful; see the notes after them.", "structure": {"cell": {"a": 2.829, "c": 17.608}, "sites": [["Co", "3a", 0, 0, 0], ["Pd", "3b", 0, 0, 0.5], ["O", "6c", 0, 0, 0.3874]], "relaxed_in": "HSE06", "starting_structure": "a calculated one from the Materials Project"}, "values": {"bulk_modulus_in_HSE06_in_GPa": 233, "shear_modulus_in_HSE06_in_GPa": 106, "Young's_modulus_in_HSE06_in_GPa": 276}, "notes_on_the_results": {"notes": ["The DFT code strained the relaxed crystal in HSE06. Its stresses are corrected for a coarse k-mesh by runs of r²SCAN. r²SCAN has next to no gap there, so that correction is rough.", "Elastic constants in GPa (atoms relaxed under strains of about 2%, x along a and y in the plane of a and b): C₁₁ = 363, C₁₂ = 128, C₁₃ = 133, C₃₃ = 649, C₄₄ = 67.3, C₁₄ = −5.5.", "A polycrystal, by Hill's mean: bulk modulus 233 GPa, shear modulus 106 GPa, Young's modulus 276 GPa, Poisson's ratio 0.30.", "With 800 k-points on the coarse mesh in place of 675, the bulk and shear moduli are 233 and 107 GPa, and single strains' stiffnesses move by up to 2%.", "Held at the hybrid's lattice and not its own, and with its atoms relaxed, r²SCAN gives a bulk modulus of 237 GPa and a shear modulus of 96.1 GPa."], "on_the_method": {"caveats": ["With 800 k-points on the coarse mesh in place of 675, the bulk and shear moduli are 233 and 107 GPa, and single strains' stiffnesses move by up to 2%."]}}, "run_times": {"this_calculation": ["r²SCAN relaxation in a fixed cell for the elastic constants, 5 runs (4 atoms, 26×26×26 k-mesh): from 23 s to 1.8 min (both of those: 3 steps) on 16 vCPUs (AMD EPYC), summing to 7.0 min.", "HSE06 relaxation in a fixed cell for the elastic constants, 4 runs (4 atoms, 675 k-points): from 81 s (3 steps) to 3.7 min (2 steps) on 16 vCPUs, summing to 9.1 min.", "r²SCAN single point for the elastic constants, 8 runs (4 atoms): from 13 s (675 k-points) to 16 s (800 k-points) on 4 vCPUs (AMD EPYC), summing to 1.9 min.", "r²SCAN single point for the elastic constants, 4 runs (4 atoms, 26×26×26 k-mesh): 29 to 43 s each on 16 vCPUs, summing to 2.6 min.", "HSE06 single point for the elastic constants, 4 runs (4 atoms, 800 k-points): 53 s to 1.8 min each on 16 vCPUs, summing to 5.0 min.", "Together these used 6.4 vCPU-hours."]}}